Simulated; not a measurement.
{"reaction": "InMe2Cl + HF → InMe2F + HCl", "what": "Exchange of Cl in chlorodimethylindium with HF, in the gas", "ligands": {"Me": "methyl"}, "about": "Each species is calculated as one uncharged molecule in vacuum, in its lowest form found, whatever its form in a real solid, liquid or vapour. Molecules are chosen to fill series, and some have never been made.", "series": ["Exchange of Cl in MMe2Cl with HF, in the gas", "Exchange of X in InMe2X with HF, in the gas", "Exchange of Cl in InMe2Cl with a co-reactant, in the gas"], "method": {"program": "The DFT code, in Gaussian basis sets, with all electrons and scalar relativity (X2C).", "structures": "Shapes, conformers and spins were searched with the learned potential OrbMol-v2. The lowest few of each spin were then relaxed in PBE0-D3(BJ), which also gave the harmonic vibrations. That used x2c-TZVPPall on C and H, and the energies' basis on other atoms.", "energies": "Single points on those structures, each with a search for lower electronic states, in x2c-TZVPPall (quadruple zeta from K on) with added diffuse functions, and with no counterpoise correction. Open shells are unrestricted, and so is a singlet where that lowers it. Each species has the spin that is lowest in ωB97M-V, which is the main method. ωB97M(2) is a double hybrid.", "CCSD(T)": "On restricted Hartree–Fock orbitals, in x2c-TZVPPall, plus MP2's change on going to x2c-QZVPPall with added diffuse functions. Hf to Hg instead have cc-pwCVTZ-PP and cc-pwCVQZ-PP, with core potentials. The valence is correlated, with any shells just under it, and the rest is frozen. It isn't extrapolated to a complete basis.", "thermal_terms": "An ideal gas at 1 bar, of rigid rotors with PBE0-D3(BJ)'s unscaled harmonic vibrations. The entropy of modes under about 100 cm⁻¹ is damped by Grimme's formula. Only one conformer counts, so entropies and free energies of floppy molecules are rough. All the methods share these terms, and the spin–orbit shift.", "charges_and_bond_orders": "Intrinsic charges and spin populations come from the DFT code's own form of intrinsic atomic orbitals, and bond orders are Wiberg–Mayer indices in similar orbitals.", "spin_orbit_coupling": "Its shift is that of self-consistent two-component PBE0, in a triple-zeta basis with spin–orbit core potentials on heavy atoms. A light degenerate radical has its first-order lowering instead, and a free F, Cl or Br atom has its hydride's shift plus that lowering (an atom's from the DFT code's built-in PBE atom)."}, "check_against_measurements": "This reaction counts as unchecked, as the check had too few cases like it. On 30 measured exchange enthalpies (nearly all the mean, per ligand, of replacing all of a centre's halides, methyls or hydrides with HF or water), ωB97M-V is off by a mean of 5 kJ/mol (11%), and passes the marks that were set beforehand.", "check_of_the_search": "Of 139 random reactions that were searched again, with 2.5 times the effort and other random starts, 0 of 263 species and 2 of 32 saddles came out over 4 kJ/mol lower. The largest fall in a barrier was 41 kJ/mol (13%). The reaction enthalpies moved by a mean of 0.1 kJ/mol (0.04%). That leaves out 1 whose repeat hadn't ended.", "products_less_reactants": {"enthalpy_at_298_K_kJ_per_mol": {"ωB97M-V": 47.1, "PBE0-D3(BJ)": 52.4, "r²SCAN-D4": 44.0, "ωB97M(2)": 46.7, "CCSD(T)": 50.6}, "agreement": "The 5 values agree on its sign. They span 8 kJ/mol, or 18% of ωB97M-V's.", "its_parts_kJ_per_mol": {"ωB97M-V electronic energy": 53.0, "spin–orbit shift": 0.1, "PBE0-D3(BJ) zero-point energy": -5.5, "heating to 298 K": -0.5}, "PBE0-D3(BJ)_entropy_at_298_K_J_per_mol_K": 8, "ωB97M-V_Gibbs_energy_at_1_bar_kJ_per_mol": {"298 K": 45, "500 K": 43, "700 K": 42}, "D3(BJ)_dispersion's_part_of_PBE0's_value_kJ_per_mol": 2.9}, "barrier": {"path": "One step, in the reactant's spin, in which one molecule of the co-reactant binds to the centre, and passes a hydrogen to the leaving ligand's donor atom. No other mechanism was searched, and one may be faster. Any complex of the two reactants isn't calculated here. Where a Lewis acid meets a base such as NH3 or H2O, the barrier from their complex can be higher by 100 kJ/mol or more.", "no_result": "In 48 tries the learned potential OrbMol-v2 found no saddle point that joins these reactants and products. That doesn't show that there is none."}, "species": [{"species": "InMe2Cl", "name": "chlorodimethylindium", "formula": "C2H6ClIn", "spin": "singlet", "starts_relaxed": {"by the learned potential": 16, "by DFT, until clearly higher": 1}, "in_PBE0-D3(BJ)": {"bonds_to_the_centre": [{"ligand": "Me", "count": 2, "distances_Å": {"In–C": 2.135}, "bond_order": 0.86, "relaxed_force_constant_N_per_m": 200, "ligand's_intrinsic_charge_e": -0.28}, {"ligand": "Cl", "count": 1, "distances_Å": {"In–Cl": 2.374}, "bond_order": 0.84, "relaxed_force_constant_N_per_m": 171, "ligand's_intrinsic_charge_e": -0.45}], "angles_degrees": {"C–In–C": [140], "C–In–Cl": [110]}, "centre's_charge_e": {"intrinsic": 1.01, "Bader": 1.32}, "dipole_moment_D": 3.81, "highest_filled_level_eV": -7.59, "orbital_gap_eV": 6.36, "zero_point_energy_kJ_per_mol": 189.0, "entropy_at_298_K_J_per_mol_K": 370, "strongest_harmonic_infrared_bands_[cm⁻¹,km/mol]": [[331, 58], [542, 35], [733, 39], [755, 73], [3064, 14]], "atoms_Å": "In 0.000 0.000 0.000; C -0.372 -1.529 1.442; H -1.445 -1.584 1.624; H 0.118 -1.252 2.375; H -0.007 -2.501 1.113; C 0.916 0.268 -1.910; H 0.179 0.696 -2.589; H 1.737 0.978 -1.806; H 1.292 -0.667 -2.320; Cl -0.890 2.062 0.768"}}, {"species": "HF", "name": "hydrogen fluoride", "formula": "HF", "smiles": "F", "spin": "singlet"}, {"species": "InMe2F", "name": "fluorodimethylindium", "formula": "C2H6FIn", "spin": "singlet", "starts_relaxed": {"by the learned potential": 16, "by DFT, until clearly higher": 1}, "in_PBE0-D3(BJ)": {"bonds_to_the_centre": [{"ligand": "Me", "count": 2, "distances_Å": {"In–C": 2.132}, "bond_order": 0.86, "relaxed_force_constant_N_per_m": 201, "ligand's_intrinsic_charge_e": -0.29}, {"ligand": "F", "count": 1, "distances_Å": {"In–F": 1.982}, "bond_order": 0.59, "relaxed_force_constant_N_per_m": 281, "ligand's_intrinsic_charge_e": -0.65}], "angles_degrees": {"C–In–C": [145], "C–In–F": [108]}, "centre's_charge_e": {"intrinsic": 1.22, "Bader": 1.43}, "dipole_moment_D": 3.74, "highest_filled_level_eV": -7.77, "orbital_gap_eV": 6.73, "zero_point_energy_kJ_per_mol": 190.4, "entropy_at_298_K_J_per_mol_K": 365, "strongest_harmonic_infrared_bands_[cm⁻¹,km/mol]": [[138, 19], [546, 137], [734, 49], [754, 51], [3064, 16]], "atoms_Å": "In 0.000 0.000 0.000; C 0.707 -2.006 0.143; H 1.796 -1.992 0.094; H 0.393 -2.492 1.064; H 0.333 -2.566 -0.715; C -0.993 1.572 1.041; H -0.437 2.497 0.887; H -1.082 1.368 2.106; H -1.989 1.697 0.615; F 0.437 0.664 -1.816"}}, {"species": "HCl", "name": "hydrogen chloride", "formula": "HCl", "smiles": "Cl", "spin": "singlet"}], "run_times": ["search over shapes, conformers and spins, with the learned potential OrbMol-v2, 4 runs (2 to 10 atoms): 9 to 31 s each on 4 vCPUs (AMD EPYC).", "PBE0-D3(BJ) relaxations and vibrations, in the DFT code, 4 runs (2 to 10 atoms): 4 to 98 s each on 4 vCPUs (AMD EPYC).", "single points in four functionals, with PBE0's charges and bond orders, in the DFT code, 4 runs (2 to 10 atoms): 8 to 98 s each on 4 vCPUs (AMD EPYC).", "PBE0 single points without and with spin–orbit coupling, in the DFT code, 4 runs (2 to 10 atoms): 3 to 10 s each on 4 vCPUs (AMD EPYC).", "CCSD(T) in a triple-zeta basis, and MP2 in a quadruple-zeta one, in the DFT code, 2 runs (10 atoms): 14 to 30 s each on 16 vCPUs (AMD EPYC).", "CCSD(T) in a triple-zeta basis, and MP2 in a quadruple-zeta one, in the DFT code, 2 runs (2 atoms): 3 s each on 4 vCPUs (AMD EPYC).", "search for the saddle point, with the learned potential OrbMol-v2 (12 atoms): 397 s on 4 vCPUs (AMD EPYC)."]}